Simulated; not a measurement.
{"formula": "NaMnPaSe4", "space_group": "Imma", "property": "electric field gradients and quadrupole couplings", "method": {"name": "r²SCAN+rVV10", "program": "dft", "known_error": "In our tests on 74 crystals, none a known magnet or with a U, 83 quadrupole couplings lay typically 10% from the measured ones, but small ones can be far off, and in four salts with nearly degenerate d orbitals Fe's Mössbauer splittings were mostly 1.6 to 3 times too large."}, "notes": ["The gradients are for atoms at rest. Vzz is the tensor's principal value of largest size. A coupling is the size of eQVzz/h, for the isotope's tabulated quadrupole moment Q (Stone, IAEA, INDC(NDS)-0833, 2021). A site's number counts its element's sites in the structure's order.", "Spin–orbit coupling is left out, which can move the gradients at and beside Pa. In our tests it moved some heavy elements' by next to nothing, and Bi's in Bi₂Se₃ by over half.", "The gradients are those of the magnetic state, whose order, uneven filling of the orbitals or slight distortion can give a site a gradient or an asymmetry that the structure's symmetry forbids. Where it makes a site's atoms differ, the largest is given. An NQR line leaves out the hyperfine field of that order, which would split it.", "The remaining notes are on the crystal's structure and ground state.", "Few compounds of Pa have been made, so a missing competing phase is likelier than usual.", "Without a U, the gap in r²SCAN+rVV10 of a compound with moments on an open d shell can be several times too narrow.", "With spin–orbit coupling a gap in r²SCAN+rVV10 is usually too narrow, so it needn't be nearer the real one than the gap without.", "r²SCAN+rVV10 can choose the wrong magnetic order, or give one to a crystal that really has none."], "caution": "Some of these results are doubtful; see the notes after them.", "structure": {"cell": {"a": 8.16, "b": 8.861, "c": 10.106}, "sites": [["Na", "4e", 0, 0.25, 0.6801], ["Mn", "4c", 0.25, 0.25, 0.25], ["Pa", "4a", 0, 0, 0], ["Se", "8h", 0, 0.0539, 0.2646], ["Se", "8i", 0.2156, 0.25, 0.9796]], "relaxed_in": "r²SCAN+rVV10", "starting_structure": "a calculated one from the Alexandria database"}, "values": {"sites": {"Na": {"Vzz_1e21_V_per_m2": -1.07, "asymmetry": 0.38, "Vzz_axis": "along b (towards a neighbouring Se)", "isotope": "23Na", "quadrupole_coupling_size_MHz": 2.7, "highest_NQR_line_MHz": 1.38}, "Mn": {"Vzz_1e21_V_per_m2": -1.88, "asymmetry": 0.68, "isotope": "55Mn", "quadrupole_coupling_size_MHz": 15.0, "highest_NQR_line_MHz": 4.18}, "Pa": {"Vzz_1e21_V_per_m2": null}, "Se1": {"Vzz_1e21_V_per_m2": -7.45, "asymmetry": 0.97}, "Se2": {"Vzz_1e21_V_per_m2": 4.93, "asymmetry": 0.65}}}, "ground_state": {"method": "r²SCAN+rVV10", "program": "dft", "energy_above_hull_meV_per_atom": 50, "magnetic_order": "antiferromagnetic"}, "notes_on_the_results": {"notes": ["In 10²¹ V/m², Vzz comes out as +33.5 (asymmetry 0.63) at Pa. That isn't given as a value, since the f shell may be partly filled, and this calculation can't be relied on for which of its orbitals are filled.", "Where the asymmetry is near 1, Vzz's sign and axis say little.", "The remaining notes are on the crystal's structure and ground state.", "The ground state's band edges weren't searched for again with spin–orbit coupling, so its gap with that may be too wide."]}, "run_times": {"this_property": ["r²SCAN+rVV10 single point with electric field gradients (28 atoms, 54 k-points, spin-polarised): 2.7 min on 16 vCPUs (Intel Xeon)."]}}